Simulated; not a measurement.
{"material": "amorphous As₂₄Sn₁₀Se₆₆", "family": "selector and phase-change alloys", "design": {"base": "Se", "second": "As", "second_percent": 24, "third": "Sn", "third_percent": 10, "fourth": null, "fourth_percent": 0}, "nominal_atomic_percent": {"As": 24.0, "Se": 66.0, "Sn": 10.0}, "method": "One cell of this glass, which learned potentials quenched from the melt and DFT then relaxed. One cell's values scatter about the glass's. The melts were cooled under a load, which was chosen to bring six trial glasses near their measured densities. So fast a quench leaves more disorder than a real glass has, and the composition may really crystallise or unmix. VASP then calculated the cells in r²SCAN+rVV10 at one k-point, without spin. A cell counts as relaxed if no force is over 0.15 eV/Å. A learned potential proposes how the ions follow a strain or a field, and directions in which it slides are pinned. That can leave one cell's modulus a fifth too high. The moduli are Voigt's averages, an upper bound. Neighbours are counted within 0.4 Å of the sum of their covalent radii but not across four-membered rings, and their means are over the atoms. The mean bond length averages each kind of bond's median. The formation energy is from the elements' crystals and molecules, whose runs had their own cutoff and k-meshes, with no correction. The electrons' responses are plain r²SCAN's. The spectrum is of independent electrons on a finer mesh, with the empty bands raised by HSE06's shift. Tauc's line is fitted where α is 100,000 to 400,000 per cm. The index is at 1550 nm, from that spectrum alone. The index leaves out the defects' absorption, below the Tauc gap or under 0.25 eV in r²SCAN. A nearly gapless cell's index can be a fifth from the others'.", "check_against_measurements": {"summary": "Against measurements on chalcogenide films and glasses, this method's mean error, and its root-mean-square error in a change, were: density 3% low and 4% (32 cases, and 1 with no value); Young's modulus 14% low and 20% (32 cases); index 7% high and 11% (18 cases); dielectric constant κ 4% high and 24% (8 cases, and 2 with no value); Tauc gap 22% low and 29% (27 cases). Over amorphous materials of all sorts, they were 1% high and 2% for 50 bond lengths, and 1% high and 13% for 53 coordination numbers. Between like materials the Tauc gap did no better than predicting no change. There were too few cases to judge dielectric constant κ. No formation energy or thermal conductivity was compared.", "properties": {"density": {"bar": "met", "least_change_taken_as_resolved": "10%"}, "Young's modulus": {"bar": "missed, with an error in a change of 20%, against a bar of 13% and 44% for predicting no change", "least_change_taken_as_resolved": "22%"}, "refractive index": {"bar": "missed, with an error in a change of 11%, against a bar of 3.5% and 22% for predicting no change", "least_change_taken_as_resolved": "13%"}, "mean bond length": {"bar": "missed, with an error in a change of 2.7% among films, against a bar of 2% and 22% for predicting no change", "least_change_taken_as_resolved": "4%"}, "mean coordination number": {"bar": "missed, with an error in a change of 13% (15% among films), against a bar of 10% and 69% for predicting no change", "least_change_taken_as_resolved": "17%"}}, "failed": {"Tauc gap, between like materials": "an error in a change of 29%, against a bar of 9% and 24% for predicting no change"}}, "atoms_in_the_cell": {"As": 24, "Se": 66, "Sn": 10}, "density_g_per_cm3": 4.538, "youngs_modulus_gpa": 18.712, "mean_coordination": 2.48, "mean_bond_length_angstrom": 2.474, "formation_energy_ev_per_atom": -0.104, "bulk_modulus_gpa": 14.694, "shear_modulus_gpa": 7.265, "failures": [], "structure_from_the_learned_potential": {"cubic_cell_side_angstrom": 14.409, "positions_angstrom": {"As": [[6.407, 11.273, 6.537], [10.36, 7.089, 8.283], [6.729, 9.856, 14.293], [0.101, 5.483, 0.803], [8.841, 0.844, 6.139], [1.014, 8.535, 10.162], [4.834, 11.759, 9.355], [8.4, 8.703, 6.168], [2.816, 3.773, 5.077], [10.153, 8.21, 14.1], [11.774, 12.071, 3.166], [7.404, 2.771, 13.47], [1.165, 9.27, 5.613], [13.245, 11.656, 7.114], [13.469, 4.324, 5.007], [13.79, 1.54, 13.159], [1.643, 12.365, 1.657], [5.112, 11.298, 2.778], [6.301, 5.462, 3.498], [5.031, 1.726, 7.244], [13.11, 1.299, 7.292], [6.587, 13.456, 14.097], [0.076, 3.509, 10.006], [2.581, 5.804, 11.555]], "Se": [[0.119, 13.589, 13.147], [13.114, 8.711, 10.903], [3.269, 3.536, 12.139], [3.279, 6.957, 4.534], [4.854, 9.317, 1.348], [6.25, 4.504, 0.304], [0.911, 3.361, 3.629], [4.161, 1.056, 9.409], [12.29, 4.549, 9.827], [2.471, 6.18, 0.672], [8.863, 14.062, 13.396], [6.973, 12.349, 10.461], [5.578, 9.925, 4.703], [12.201, 12.927, 0.884], [5.984, 9.325, 12.065], [2.888, 11.659, 3.605], [1.57, 5.324, 9.439], [2.328, 7.411, 6.644], [9.449, 3.8, 14.17], [7.833, 3.853, 4.423], [8.706, 7.602, 4.024], [11.942, 4.911, 3.173], [5.517, 9.754, 8.241], [4.556, 3.599, 3.28], [0.934, 12.841, 7.08], [6.902, 14.278, 5.07], [9.706, 0.809, 9.636], [1.363, 10.844, 9.674], [8.458, 11.696, 2.261], [10.695, 8.997, 6.829], [5.976, 6.938, 12.231], [2.308, 11.192, 11.837], [10.128, 1.109, 2.84], [0.506, 2.837, 7.728], [11.619, 1.041, 12.318], [12.615, 12.092, 9.419], [10.337, 13.345, 6.197], [6.101, 0.652, 1.388], [11.018, 5.164, 6.985], [12.118, 2.348, 5.36], [9.89, 10.214, 12.772], [7.986, 7.02, 7.828], [2.24, 8.815, 12.239], [0.994, 10.295, 0.643], [5.151, 4.107, 7.784], [7.869, 7.822, 0.476], [4.634, 6.462, 10.37], [13.401, 7.514, 0.341], [13.983, 9.341, 7.437], [14.085, 4.748, 12.938], [10.01, 6.734, 12.192], [1.632, 14.183, 11.39], [5.411, 6.464, 5.49], [11.243, 9.796, 2.55], [7.491, 3.626, 11.182], [14.009, 11.618, 3.845], [4.664, 12.85, 7.203], [14.281, 14.397, 5.665], [2.401, 1.736, 0.765], [13.175, 2.068, 1.013], [7.763, 0.723, 8.297], [0.093, 7.667, 4.152], [3.134, 1.467, 5.757], [5.572, 0.227, 12.249], [8.618, 11.059, 9.391], [3.577, 12.283, 0.088]], "Sn": [[5.121, 3.341, 10.233], [8.02, 14.182, 2.795], [9.964, 11.984, 0.176], [9.891, 5.42, 4.698], [10.72, 1.595, 0.314], [3.238, 0.116, 13.347], [3.748, 3.954, 0.58], [13.771, 9.31, 2.324], [12.509, 6.361, 11.669], [10.296, 12.906, 8.735]]}}, "structure_relaxed_by_dft": {"cubic_cell_side_angstrom": 14.421, "positions_angstrom": {"As": [[6.478, 11.278, 6.363], [10.221, 6.934, 8.394], [6.769, 9.943, 14.229], [0.036, 5.586, 0.868], [8.901, 0.791, 6.153], [0.559, 8.858, 9.586], [4.851, 11.734, 9.171], [8.282, 8.519, 6.148], [2.894, 3.814, 5.038], [10.178, 8.302, 14.183], [11.866, 12.135, 3.25], [7.366, 2.776, 13.496], [1.271, 9.166, 5.689], [13.335, 11.835, 7.199], [13.585, 4.304, 5.05], [13.791, 1.391, 13.124], [1.741, 12.581, 1.519], [5.108, 11.401, 2.549], [6.334, 5.372, 3.551], [4.994, 1.865, 7.232], [13.263, 1.457, 7.541], [6.418, 13.396, 14.178], [0.136, 3.729, 10.119], [2.533, 6.205, 11.664]], "Se": [[0.149, 13.497, 12.997], [12.84, 8.784, 10.671], [3.175, 3.194, 12.172], [3.362, 7.007, 4.523], [4.804, 9.412, 1.137], [6.159, 4.517, 0.286], [0.964, 3.397, 3.613], [4.278, 0.9, 9.35], [12.243, 4.484, 9.998], [2.447, 6.155, 0.732], [8.769, 14.091, 13.533], [6.958, 12.275, 10.421], [5.762, 9.996, 4.418], [12.278, 12.932, 0.951], [6.184, 9.324, 11.956], [2.956, 11.756, 3.475], [1.285, 5.803, 9.601], [2.294, 7.191, 6.637], [9.453, 3.794, 14.133], [7.86, 3.793, 4.559], [8.819, 7.489, 4.004], [11.991, 4.829, 3.237], [5.492, 9.744, 8.04], [4.554, 3.592, 3.223], [1.091, 12.79, 7.316], [6.94, 14.336, 5.04], [9.646, 0.717, 9.706], [1.235, 11.081, 10.143], [8.519, 11.72, 2.314], [10.512, 8.905, 7.015], [5.95, 6.968, 12.323], [3.2, 10.102, 11.167], [10.153, 1.139, 2.835], [0.628, 3.042, 7.831], [11.558, 0.762, 12.448], [12.632, 12.251, 9.469], [10.353, 13.268, 6.24], [6.011, 0.617, 1.464], [11.092, 5.097, 7.08], [12.289, 2.29, 5.474], [9.91, 10.318, 12.873], [7.903, 6.727, 7.704], [2.173, 8.472, 12.512], [1.025, 10.488, 0.555], [4.81, 4.184, 8.03], [7.872, 7.922, 0.501], [4.601, 6.534, 10.45], [13.487, 7.671, 0.323], [13.855, 9.23, 7.385], [13.896, 4.757, 13.083], [10.042, 6.838, 12.267], [1.585, 14.248, 11.273], [5.429, 6.389, 5.554], [11.348, 9.848, 2.665], [7.413, 3.636, 11.212], [14.108, 11.665, 3.935], [4.754, 12.868, 7.028], [14.324, 14.358, 5.976], [2.447, 1.704, 0.871], [13.204, 2.043, 0.959], [7.761, 0.65, 8.286], [0.202, 7.743, 4.081], [3.071, 1.523, 5.801], [5.662, 0.178, 12.242], [8.598, 10.942, 9.394], [3.495, 12.539, 14.25]], "Sn": [[5.033, 3.195, 10.376], [8.038, 14.224, 2.76], [9.995, 12.104, 0.253], [9.949, 5.321, 4.787], [10.72, 1.622, 0.33], [3.237, 0.478, 13.125], [3.652, 3.921, 0.367], [13.891, 9.488, 2.316], [12.52, 6.435, 11.694], [10.223, 12.831, 8.771]]}}, "run_times": ["melt and quench on a learned NEP in LAMMPS, and an anneal on PET-MAD-S 1.6, 6 runs (100 atoms): 1,323 to 1,416 s each on 4 vCPUs (AMD EPYC).", "r²SCAN+rVV10 relaxation in VASP, 6 runs (100 atoms): 397 to 1,847 s each on 16 vCPUs (AMD EPYC).", "r²SCAN response to a field in VASP, 4 runs (100 atoms): 1,654 to 3,135 s each on 16 vCPUs (AMD EPYC, Intel Xeon).", "r²SCAN+rVV10 force constants in VASP, 4 runs (100 atoms): 474 to 960 s each on 16 vCPUs (AMD EPYC).", "r²SCAN+rVV10 elastic constants in VASP, 6 runs (100 atoms): 665 to 1,890 s each on 16 vCPUs (AMD EPYC, Intel Xeon).", "HSE06 levels in VASP, 4 runs (100 atoms): 200 to 281 s each on 16 vCPUs (AMD EPYC, Intel Xeon).", "r²SCAN optical spectrum in VASP, 4 runs (100 atoms): 364 to 980 s each on 16 vCPUs (AMD EPYC, Intel Xeon)."]}